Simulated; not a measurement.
{"formula": "NaBa3TaO6", "space_group": "R-3c", "property": "point defect", "of": {"defect": "Na on Ba's site"}, "method": {"name": "DD-RSH-CAM supercell at one k-point, with the atoms held where r²SCAN left them after a search in PBEsol, and corrected for its size", "program": "VASP 6.6.1, with our DFT code for the band gap and the permittivities, and pydefect 0.10.1 for the correction"}, "notes": ["Charges from +1 to −1 were calculated, in a supercell of 66 atoms whose images lie 10.3 Å apart. There, at one mean-value k-point, away from Γ, VASP relaxed eleven defect structures with PBEsol, and then, with r²SCAN, the best at each charge that the defect held. A relaxation stops, often at its first step in the second functional, once it is predicted to gain under 4 meV more in the first or 8 meV in the second, and that gain is counted. One that runs out of steps may have up to 50 meV left. The size correction (after Kumagai and Oba) uses a static permittivity of 15 to 22 by axis.", "VASP then ran DD-RSH-CAM on three of the defect's structures and on the perfect cell, with the atoms held. Those are the states that were stable in r²SCAN or might become so, and the hybrid hasn't tested any other charge. The valence-band top is the perfect cell's highest level, moved by r²SCAN's step from its k-point to the true top, and the gap of 6.3 eV is DD-RSH-CAM's by our DFT code. These values leave out spin–orbit coupling, which hardly changes the ground state's gap. DD-RSH-CAM's share of exact exchange falls from 100% at short range to 26% at long range, which is the inverse of the crystal's electronic permittivity, and is half way between at 0.4 Å. Where a band edge is made of d levels whose shell isn't full, DD-RSH-CAM's gap can be far too wide: by 1 to 3 eV in the monoxides from MnO to NiO (Liu et al., 2020, J. Phys.: Condens. Matter 32, 015502). In our tests it is 0.7 eV too wide in TiO₂, whose shell is empty, and in LiCoO₂, whose cobalt has no moment, it is 6.5 eV where HSE06 gives 4.2.", "This Na has no valence electron left to give once the defect's charge is −1, so at +1 the further holes are on the host's atoms. Only the nearest neighbours are listed, so longer bonds may be left out.", "The remaining notes are on the crystal's structure and ground state.", "In a wide-gap oxide of Ti, V, Nb, Ta, Mo or W, the gap in r²SCAN is typically 0 to 15% below the measured edge of absorption, by our tests."], "caution": "Some of these results are doubtful; see the notes after them.", "values": {"host_band_gap_eV": 6.34, "stable_charges": [1, -1], "further_charges_may_be_stable": true, "transition_levels": [{"charges": "+1/-1", "above_valence_band_eV": 1.9, "below_conduction_band_eV": 4.44}]}, "structure": {"cell": {"a": 10.296, "c": 11.936}, "sites": [["Na", "6a", 0, 0, 0.25], ["Ba", "18e", 0.3513, 0, 0.25], ["Ta", "6b", 0, 0, 0], ["O", "36f", 0.0202, 0.1683, 0.4021]], "relaxed_in": "r²SCAN", "starting_structure": "a calculated one from the Materials Project"}, "ground_state": {"method": "r²SCAN", "program": "our DFT code", "energy_above_hull_meV_per_atom": 0, "magnetic_order": "none"}, "notes_on_the_results": {"notes": ["As the Fermi level rises through the gap, the defect's charge goes from +1 to −1. (+1/−1) lies 1.90 eV above the valence-band top and 4.44 eV below the conduction-band bottom. It takes more than one electron at once, but there the charge 0 lies 0.01 eV higher, so near that a negative U isn't shown.", "Counting from the valence-band top, the study from r²SCAN's energies, in HSE06's gap of 4.9 eV, has (+1/0) unsettled at 0.39 eV; (0/−1) at 1.05 eV. That puts (0/−1) 3.87 eV below HSE06's conduction-band bottom. That study's energy at a charge of 0 isn't plain r²SCAN's, whose self-interaction tends to spread a carrier. The trapped hole's energy is taken from its orbital, as calculated in the same structure without that carrier.", "At a charge of −1, it has 5 O at 2.48 to 2.99 Å, where Ba had 8 O at 2.70 to 3.00 Å (of which 3 O are now 3.06 to 3.46 Å away), and lies 0.4 Å off the site. At a charge of +1, it has 5 O at 2.43 to 3.06 Å, where Ba had 8 O at 2.70 to 3.00 Å (of which 3 O are now 2.97 to 3.29 Å away), and lies 0.4 Å off the site, and one O atom has moved 0.9 Å off its site, and two O have formed a bond of 1.53 Å.", "At a charge of 0, DD-RSH-CAM leaves a force of 0.9 eV/Å, net of any in the perfect cell, on an atom of a localised state that misses being stable by 0.01 eV, so that state might gain up to some tenths of an eV by relaxing. With self-interaction taken out, the study in r²SCAN traps a hole 1.05 eV from the valence-band top, at a charge of 0. Methods can differ by half an eV or more on such a carrier, even on one structure."], "on_the_method": {"known_error": "This sort of defect wasn't checked systematically, but donors' levels deeper than 0.1 eV were 0.4 eV from measured ones on average, and anion vacancies' 0.2 eV."}}, "run_times": {"this_property": ["Our DFT code, r²SCAN DFPT permittivity and Born charges with their ground state (22 atoms, 32 k-points, further k-points of its own for the field's response): 14 s on 16 vCPUs (AMD EPYC).", "Our DFT code, RPA@r²SCAN dielectric matrix at one q-point with its ground state (22 atoms, 4 k-points, 1,524 empty bands, 150 eV screening cutoff): 42 s on 16 vCPUs (Intel Xeon).", "Our DFT code, DD-RSH-CAM single point (22 atoms, 3×3×3 k-mesh): 59 s on 16 vCPUs (Intel Xeon).", "Our DFT code, DD-RSH-CAM's screened stand-in single point with band energies (22 atoms, 3×3×3 k-mesh, bands at 1 k-point): 76 s on 16 vCPUs (Intel Xeon).", "Our DFT code, r²SCAN single point (22 atoms, 32 k-points): 14 s on 4 vCPUs (Intel Xeon).", "Our DFT code, HSE06 single point with band energies (22 atoms, 3×3×3 k-mesh, bands at 1 k-point): 92 s on 16 vCPUs (Intel Xeon).", "Our DFT code, r²SCAN single point with band energies (22 atoms, 54 k-points, bands at 4 k-points): 16 s on 4 vCPUs (Intel Xeon).", "Our DFT code, r²SCAN DFPT Γ-point phonons, permittivity and Born charges with their ground state (22 atoms, 32 k-points, further k-points of its own for the field's response): 48 s on 16 vCPUs (AMD EPYC).", "pydefect, finite-size charge corrections, 25 runs: 2 to 5 s each on 4 vCPUs, summing to 70 s.", "Its runs, timed or not, include those on the perfect crystal, and the semilocal search for the defect's structures."]}}